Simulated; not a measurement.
{"formula": "LaSnTe", "space_group": "P4/nmm", "property": "optical response and colour of a metal", "method": {"name": "r²SCAN+rVV10", "program": "dft", "known_error": "In our tests on 21 metals, its reflectance near 633 nm missed the measured one by 4 percentage points in the median, but by 19 to 28 in copper, TiN and AuAl₂, and in an earlier test by 38 in VN."}, "notes": ["The spectrum is that of independent particles, without local fields or spin–orbit coupling. The free electrons' damping isn't calculated, but taken as 0.1 eV. The transitions between bands are smeared by 0.1 eV, and their lifetimes, which would smooth peaks and dips, are left out.", "A reflectance is a flat surface's at normal incidence, and the colour is that of its mirror reflection in daylight. They and ε are means over polarisations. The film is free-standing and has that mean ε, and the sunlight is AM1.5G. The sphere is far smaller than the wavelength, and a value for a range is a mean over photon energy. The dip is the lowest clear local minimum from 390 to 750 nm, and its place is only rough.", "r²SCAN+rVV10 misplaces the f levels of La, so the transitions from or to them are unreliable.", "The lowest plasmon is taken as the first energy at which ε₁ rises through zero with an ε₂ under 2, or under 5 if that zero is sharp. The strongest peak of energy loss can lie far higher. Over 8 eV ε₁ often grazes zero, so the plasmon can be many eV wide, and another zero could have counted. Its energy hasn't been tested against measurement."], "structure": {"origin_choice": 2, "cell": {"a": 4.37, "c": 9.866}, "sites": [["La", "2c", 0.25, 0.25, 0.2841], ["Sn", "2a", 0.75, 0.25, 0], ["Te", "2c", 0.25, 0.25, 0.6266]], "relaxed_in": "r²SCAN+rVV10", "starting_structure": "a calculated one from the Alexandria database"}, "values": {"unscreened_plasma_energy_of_free_electrons_eV": 4.6, "least_unscreened_plasma_energy_over_polarisations_eV": 2.31, "polarisation_of_plasmon_and_onset": "across c", "lowest_plasmon_eV": 14.56, "interband_onset_eV": null, "reflectance_percent": {"450 nm": 37, "550 nm": 29, "633 nm": 34, "650 nm": 36}, "permittivity_at_633_nm": {"ε1": 3.7, "ε2": 4.8}, "dip_in_reflectance": {"wavelength_nm": 560, "reflectance_percent": 29}, "interband_ε2": {"0.5 eV": 12, "0.75 eV": 6.7, "1 eV": 16, "1.25 eV": 9.4, "1.5 eV": 5.5, "2 eV": 4.6, "3 eV": 8.4, "5 eV": 10}, "colour_CIELAB": {"L*": 62, "a*": 3, "b*": -8, "C*": 8}, "sunlight_absorbed_by_an_opaque_piece_percent": 52, "daylight_through_a_10_nm_film_percent": 53, "width_of_hyperbolic_range_eV": 0.5, "absorption_of_a_small_sphere_in_water_um2_per_um3": {"400 to 700 nm": 18, "700 to 1350 nm": 9.0}, "mean_interband_ε2_from_800_to_2500_nm": 9.5}, "ground_state": {"method": "r²SCAN+rVV10", "program": "dft", "energy_above_hull_meV_per_atom": 49, "magnetic_order": "none"}, "notes_on_the_results": {"notes": ["The free electrons' plasma energy is 4.60 eV (5.4 across c and 2.3 along c). The plasmon is given for light polarised across c, where the crystal conducts best. That polarisation's ε₁ first rises through zero at 2.00 eV, but with an ε₂ of 5.0 that is too damped to count as a plasmon. With such a loss a zero counts only if its width is under a fifth of its energy, and this one's width is 0.75 eV. The lowest zero that is sharp, or has little loss, is the plasmon at 14.56 eV.", "Up to 8 eV, the mean ε₂ of the transitions between bands has local peaks of 16 at 1.1 eV, 11 at 2.7 eV and 13 at 4.0 eV. For light polarised across c, the ε₂ of the transitions between bands is already over 1 at 0.3 eV, the lowest energy that is looked at, so no onset is given. A clear window, in which it stays under 1 just above the plasmon, is looked for only where the plasmon lies under 5 eV.", "At 633 nm, by axis, ε is −0.62 + 4.9i across c and 12 + 4.5i along c.", "Between 0.5 and 5 eV, a small sphere of it in water absorbs with its most prominent peak at 1.82 eV, where its cross-section for each volume is 26 μm² per μm³ and ε is −2.8 + 5.1i for the polarisation that absorbs most. By 5 eV that cross-section has risen further, to 48. The sphere's plasmon needs ε₁ near −3.5 and a small ε₂.", "From 1.16 eV to 1.66 eV the crystal is hyperbolic: ε₁ is negative for one polarisation and positive for another, and in both larger in size than ε₂. The loss matters least at 1.36 eV, where ε is −14 + 9.6i across c and 8.2 + 4.2i along c. Its lower end is set by the negative ε₁, and just beyond it ε is −20 + 20i across c. Its upper end is set by the negative ε₁, and just beyond it ε is −5.7 + 5.8i across c."]}, "run_times": {"this_property": ["r²SCAN+rVV10 single point with independent-particle optics (6 atoms, 294 k-points, 147-point k-mesh for the optics, 117 bands, k·p interpolation between the k-points): 60 s on 4 vCPUs (AMD EPYC)."]}}